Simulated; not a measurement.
{"formula": "MgF2", "space_group": "P4_2/mnm", "property": "point defect", "of": {"defect": "Al on Mg's site"}, "method": {"name": "HSE06 supercell at one k-point, with the atoms relaxed from where r²SCAN left them after a search in PBEsol, and corrected for its size, with r²SCAN's changes of energy in a larger supercell of 192 atoms", "program": "VASP 6.6.1, with our DFT code for the band gap and the permittivities, and pydefect 0.10.1 for the correction", "known_error": "Twenty donors' levels were 0.13 eV from measured ones on average, but the eight deeper than 0.1 eV were 0.3 off and the worst 1.2; those tests had no larger supercell and no relaxation in the hybrid."}, "notes": ["Charges from +1 to −1 were calculated, in a supercell of 78 atoms whose images lie 9.7 Å apart. There, at one mean-value k-point, away from Γ, VASP relaxed nine defect structures with PBEsol, and then, with r²SCAN, the best at each charge that the defect held. A relaxation stops, often at its first step in the second functional, once it is predicted to gain under 4 meV more in the first or 8 meV in the second, and that gain is counted. One that runs out of steps may have up to 50 meV left. The size correction (after Kumagai and Oba) uses a static permittivity of 4.6 to 5.4 by axis.", "Only the nearest neighbours are listed, so longer bonds may be left out.", "The remaining notes are on the crystal's structure and ground state.", "The gap of a halide in r²SCAN is typically 25 to 35% too narrow, by our tests."], "caution": "Some of these results are doubtful; see the notes after them.", "structure": {"cell": {"a": 4.622, "c": 3.046}, "sites": [["Mg", "2a", 0, 0, 0], ["F", "4f", 0.3029, 0.3029, 0]], "relaxed_in": "r²SCAN", "starting_structure": "a measured one from the Crystallography Open Database"}, "values": {"host_band_gap_eV": 9.47, "stable_charges": null, "transition_levels": [{"charges": "+1/-1", "above_valence_band_eV": null, "below_conduction_band_eV": null}]}, "ground_state": {"method": "r²SCAN", "program": "our DFT code", "energy_above_hull_meV_per_atom": 0, "magnetic_order": "none"}, "notes_on_the_results": {"notes": ["VASP then relaxed the perfect cell and three of the defect's structures in HSE06, on the same lattice. The perfect cell's atoms hardly moved. The valence-band top is the perfect cell's highest level, moved by r²SCAN's step from its k-point to the true top, and the gap of 9.5 eV is HSE06's by our DFT code.", "With r²SCAN, VASP also relaxed the states that are stable or nearly so in a larger supercell, of 192 atoms whose images lie 13.1 Å apart, and corrected them likewise. That changed their energies by +0.01 eV at +1 and −0.02 eV at 0. HSE06 wasn't run in that cell, and its energies at those charges are given the same changes.", "As the Fermi level rises through the gap, the defect's charge seems to go from +1 to −1. (+1/−1) isn't settled: at a charge of 0, the study in r²SCAN, with self-interaction taken out, traps its electron, and the hybrid binds it less than that study does, and by under 0.6 eV if at all, starting from a structure from that study. Whatever that state's energy, the charges +1 and −1 cross 9.13 eV above the valence-band top and 0.35 eV below the conduction-band bottom, so the donor level is at least that deep. The charge of −1 may not be stable at all, since the state at a charge of 0 may lie lower.", "Counting from the valence-band top, the study from r²SCAN's energies, in the same gap, has (+1/0) at 8.27 eV. That study's energy at a charge of 0 isn't plain r²SCAN's, whose self-interaction tends to spread a carrier. The trapped electron's energy is taken from its orbital, as calculated in the same structure without that carrier. Not all of that study's levels are settled.", "At a charge of +1, it has 6 F at 1.83 Å, where Mg had 6 F at 1.99 Å. At a charge of −1, it has 6 F at 2.15 to 2.56 Å, where Mg had 6 F at 1.99 Å, and lies 0.3 Å off the site, and one F atom has moved 0.7 Å away from the defect's site.", "The defect's own relaxation in HSE06 gained 0.00 eV at +1 and 0.01 eV at −1. With self-interaction taken out, the study in r²SCAN traps an electron 1.20 eV from the conduction-band bottom, at a charge of 0. Methods can differ by half an eV or more on such a carrier, even on one structure.", "These further numbers aren't settled. A state at a charge of 0 isn't counted, since a carrier is bound less than in r²SCAN with its self-interaction taken out. If it is counted, then by HSE06's own states, at +1, 0 and −1, (+1/0) lies 0.02 eV inside the conduction band.", "No starting structure put a second electron into the first one's distortion, so a state with two may lie lower than any here, which would deepen its level or add one.", "HSE06 often makes so wide a gap too narrow, by a few tenths of an eV or, in the widest, by over 2 eV, so levels may lie further from one edge or both than is given, and one just inside the true gap may be missed."]}, "run_times": {"this_property": ["Our DFT code, r²SCAN single point (6 atoms, 128 k-points): 5 s on 4 vCPUs (Intel Xeon).", "Our DFT code, HSE06 single point with band energies (6 atoms, 108 k-points, bands at 3 k-points): 8 s on 16 vCPUs (Intel Xeon).", "Our DFT code, r²SCAN single point with band energies (6 atoms, 490 k-points, bands at 4 k-points): 4 s on 4 vCPUs (AMD EPYC 9R45).", "Our DFT code, r²SCAN DFPT Γ-point phonons, permittivity and Born charges with their ground state (6 atoms, 128 k-points, 128-point k-mesh for the density and further k-points of its own for the field's response): 30 s on 4 vCPUs (Intel Xeon).", "pydefect, finite-size charge corrections, 16 runs: 2 to 4 s each on 4 vCPUs, summing to 46 s.", "Its runs, timed or not, include those on the perfect crystal, and the semilocal search for the defect's structures."]}}